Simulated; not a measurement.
{"formula": "Y3IrPd2Sn3", "space_group": "P-62m", "property": "Bader charges", "method": {"name": "r²SCAN, with Bader's analysis of the density", "program": "our DFT code", "known_error": "In our tests on over 100 crystals, our DFT code's and VASP's mean charges of an element differed by 0.01 e in the median, and by about 0.3 e at most, in perchlorates, where our DFT code's match a calculation with all the electrons."}, "notes": ["A Bader charge is not an oxidation state: in a salt it's usually smaller, and in an alloy it also counts how the atoms share the space.", "Our own script averages the atoms' charges, and gives any maximum of the density on a bond between two like atoms of a non-metal or metalloid to those atoms.", "Electrons between the atoms, as in an electride, count as an atom's unless the density has a maximum there.", "The values leave out spin–orbit coupling."], "values": {"mean_charges_e": {"Y": 1.7, "Ir": -1.61, "Pd": -1.49, "Sn": -0.17}, "mean_basin_volumes_Å3": {"Y": 15.6, "Ir": 24.1, "Pd": 26.1, "Sn": 23.6}}, "structure": {"cell": {"a": 7.485, "c": 3.997}, "sites": [["Y", "3f", 0.4019, 0, 0], ["Ir", "1a", 0, 0, 0], ["Pd", "2d", "1/3", "2/3", 0.5], ["Sn", "3g", 0.7441, 0, 0.5]], "relaxed_in": "r²SCAN", "starting_structure": "a calculated one from the Open Quantum Materials Database"}, "ground_state": {"method": "r²SCAN", "program": "our DFT code", "energy_above_hull_meV_per_atom": 0, "magnetic_order": "none"}, "run_times": {"this_property": ["Our DFT code, r²SCAN single point with Bader charges (9 atoms, 637 k-points): 39 s on 4 vCPUs (AMD EPYC)."]}}